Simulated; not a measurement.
{"formula": "Fe2CuZn", "space_group": "Cmm2", "property": "Bader charges", "method": {"name": "r²SCAN, with Bader's analysis of the density", "program": "our DFT code", "known_error": "In our tests on over 100 crystals, our DFT code's and VASP's mean charges of an element differed by 0.01 e in the median, and by about 0.3 e at most, in perchlorates, where our DFT code's match a calculation with all the electrons."}, "notes": ["Sites are numbered by element in the order of the structure's list, and are given only where an element's atoms differ by 0.05 e or more.", "A Bader charge is not an oxidation state: in a salt it's usually smaller, and in an alloy it also counts how the atoms share the space.", "Our own script averages the atoms' charges, and gives any maximum of the density on a bond between two like atoms of a non-metal or metalloid to those atoms.", "Electrons between the atoms, as in an electride, count as an atom's unless the density has a maximum there.", "The remaining notes are on the crystal's structure and ground state.", "r²SCAN puts the magnetic metals Cr, Fe and Co too low in energy beside many of their compounds, so one that has been made can seem unstable, most of all where that element is among its competing phases.", "r²SCAN can give a metal moments that are too large, or that the real one lacks, and can choose the wrong order."], "caution": "The crystal's structure or ground state is in some doubt; see the notes after the results.", "values": {"mean_charges_e": {"Fe": 0.09, "Cu": -0.18, "Zn": 0.0}, "charges_of_unlike_sites_e": {"Fe1": 0.04, "Fe2": 0.13}, "mean_basin_volumes_Å3": {"Fe": 11.9, "Cu": 12.3, "Zn": 12.5}}, "structure": {"cell": {"a": 3.108, "b": 3.941, "c": 7.954}, "sites": [["Fe", "2a", 0, 0, 0], ["Fe", "2b", 0, 0.5, 0.2437], ["Cu", "2a", 0, 0, 0.492], ["Zn", "2b", 0, 0.5, 0.7422]], "relaxed_in": "r²SCAN", "starting_structure": "a calculated one from the Alexandria database"}, "ground_state": {"method": "r²SCAN", "program": "our DFT code", "energy_above_hull_meV_per_atom": 67, "magnetic_order": "antiferromagnetic", "kind_of_order_is_decided_in_this_method": false}, "notes_on_the_results": {"notes": ["The remaining notes are on the crystal's structure and ground state.", "The magnetic order is undecided, since the lowest states are too close to rank with confidence."]}, "run_times": {"this_property": ["Our DFT code, r²SCAN single point with Bader charges (8 atoms, 2,304 k-points, spin-polarised): 43 s on 16 vCPUs (AMD EPYC)."]}}